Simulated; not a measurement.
{"formula": "In8SnBi2", "space_group": "Immm", "property": "Bader charges", "method": {"name": "r²SCAN, with Bader's analysis of the density", "program": "our DFT code", "known_error": "In our tests on over 100 crystals, our DFT code's and VASP's mean charges of an element differed by 0.01 e in the median, and by about 0.3 e at most, in perchlorates, where our DFT code's match a calculation with all the electrons."}, "notes": ["Sites are numbered by element in the order of the structure's list, and are given only where an element's atoms differ by 0.05 e or more.", "A Bader charge is not an oxidation state: in a salt it's usually smaller, and in an alloy it also counts how the atoms share the space.", "Our own script averages the atoms' charges, and gives any maximum of the density on a bond between two like atoms of a non-metal or metalloid to those atoms.", "Electrons between the atoms, as in an electride, count as an atom's unless the density has a maximum there.", "The values leave out spin–orbit coupling.", "The remaining notes are on the crystal's structure and ground state.", "r²SCAN puts grey tin, the reference for Sn, about 0.1 eV per atom too far below white tin, the metal (against the real difference in Mehl et al., arXiv:2010.07168). So a metal's formation energy can be about 0.1 eV too high for each Sn atom, as our fit to measured intermetallics also finds, with a wide scatter. That changes its energy above the hull only where elemental Sn is a competing phase."], "caution": "The crystal's structure or ground state is in some doubt; see the notes after the results.", "structure": {"cell": {"a": 4.437, "b": 8.351, "c": 17.045}, "sites": [["In", "4g", 0, 0.3153, 0], ["In", "4i", 0, 0, 0.1276], ["In", "8l", 0, 0.1996, 0.3631], ["Sn", "2b", 0, 0.5, 0.5], ["Bi", "4j", 0.5, 0, 0.2593]], "relaxed_in": "r²SCAN", "starting_structure": "a calculated one from the Alexandria database"}, "values": {"mean_charges_e": {"In": 0.11, "Sn": -0.16, "Bi": -0.34}, "charges_of_unlike_sites_e": {"In1": 0.05, "In2": 0.11, "In3": 0.13}, "mean_basin_volumes_Å3": {"In": 27.3, "Sn": 27.7, "Bi": 34.7}}, "ground_state": {"method": "r²SCAN", "program": "our DFT code", "energy_above_hull_meV_per_atom": 82, "magnetic_order": "none"}, "notes_on_the_results": {"notes": ["The remaining notes are on the crystal's structure and ground state.", "The crystal's relaxation moved far from the starting structure."]}, "run_times": {"this_property": ["Our DFT code, r²SCAN single point with Bader charges (11 atoms, 288 k-points): 55 s on 4 vCPUs (Intel Xeon)."]}}